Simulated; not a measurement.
{"formula": "Cs3Cr2H9", "space_group": "P6_3/mmc", "property": "magnetic ground state among collinear orders", "method": {"name": "r²SCAN", "program": "dft", "known_error": "On insulators without a U in our tests, it told rightly whether a magnet has a net moment or is an antiferromagnet in 124 of 135, missed measured ordered moments by 0.4 μB on average, and gave an order to 9 of 22 that really have none. Its competing phases and elements may have used any of our builds. Put on one zero, their energies agreed within 0.13 meV per atom in nine of ten, but about one magnetic run in fifty ended in another state."}, "notes": ["The moments are spins alone, and a site's is that within a sphere whose radius is about 0.4 of its atom's shortest bond."], "caution": "Some of these results are doubtful; see the notes after them.", "values": {"magnetic_order": "antiferromagnetic", "kind_of_order_is_decided_in_this_method": true, "net_moment_μB_per_formula_unit": 0.0, "site_moments_μB": {"Cr": [2.04, -2.04]}, "list_of_orders": [{"order": "the ground state's order (spins opposed in all of the Cr–Cr pairs at 2.59 Å, all at 6.30 Å and none at 6.34 Å)", "energy_meV_per_magnetic_atom": -136}, {"order": "spins opposed in all of the Cr–Cr pairs at 2.59 Å, 2/3 at 6.30 Å and 2/3 at 6.34 Å", "energy_meV_per_magnetic_atom": -136}, {"order": "spins opposed in all of the Cr–Cr pairs at 2.59 Å, 1/3 at 6.30 Å and 2/3 at 6.34 Å", "energy_meV_per_magnetic_atom": -135}, {"order": "spins opposed in all of the Cr–Cr pairs at 2.59 Å, none at 6.30 Å and none at 6.34 Å", "energy_meV_per_magnetic_atom": -135}, {"order": "parallel spins", "energy_meV_per_magnetic_atom": 0}]}, "structure": {"cell": {"a": 6.375, "c": 15.2}, "sites": [["Cs", "2b", 0, 0, 0.25], ["Cs", "4f", "1/3", "2/3", 0.0795], ["Cr", "4f", "1/3", "2/3", 0.669], ["H", "6h", 0.5457, 0.0914, 0.25], ["H", "12k", 0.207, 0.414, 0.6062]], "relaxed_in": "r²SCAN", "starting_structure": "a calculated one from the Alexandria database"}, "ground_state": {"method": "r²SCAN", "program": "dft", "energy_above_hull_meV_per_atom": 0}, "notes_on_the_results": {"notes": ["By their coarse meshes of k-points, the list's energies can be several meV off.", "Spins are opposed in all of the Cr–Cr pairs at 2.46 Å. The spins form alternating (001) layers, 2.5 to 5.1 Å apart.", "This is the lowest state found from ten collinear starts. The list's distances and energies, per Cr, are from rougher runs with fewer k-points, on the structure relaxed from parallel spins. With the two compared states relaxed and with the full k-points, this state lies 161 meV per Cr below parallel spins. The list leaves out further states, from −68 up.", "Without a U, the gap in r²SCAN of a compound with moments on an open d shell can be several times too narrow."]}}